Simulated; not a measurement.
{"formula": "RbK3Na2As2", "space_group": "P3m1", "property": "relaxed structure and formation energy", "method": {"name": "r²SCAN+rVV10", "program": "dft"}, "notes": ["A learned potential took the relaxation's first steps, and DFT finished it. No distortion of lower symmetry was looked for, except any that an order of spins or orbitals brings, so the crystal may be unstable against one.", "The hull is built from a list of measured and predicted phases of these elements, in the same method. Most of those were relaxed by a learned potential and then loosely by DFT, which in a few left the potential's cell as it was.", "A label such as K1 counts that element's sites, in the structure's order.", "The formation energy is relative to bcc Rb, bcc K, bcc Na and grey As.", "Our list of phases has no other structure of this formula, so none was compared."], "caution": "Some of these results are doubtful; see the notes after them.", "structure": {"cell": {"a": 5.318, "c": 10.624}, "sites": [["Rb", "1a", 0, 0, 0], ["K", "1a", 0, 0, 0.3307], ["K", "1b", "1/3", "2/3", 0.498], ["K", "1b", "1/3", "2/3", 0.8243], ["Na", "1c", "2/3", "1/3", 0.1746], ["Na", "1c", "2/3", "1/3", 0.6577], ["As", "1a", 0, 0, 0.66], ["As", "1b", "1/3", "2/3", 0.1708]], "relaxed_in": "r²SCAN+rVV10", "before_relaxation": {"source": "a calculated one from the Open Quantum Materials Database", "space_group": "P3m1", "cell": {"a": 5.346, "c": 10.834}, "sites": [["Rb", "1a", 0, 0, 0], ["K", "1a", 0, 0, 0.33], ["K", "1b", "1/3", "2/3", 0.4979], ["K", "1b", "1/3", "2/3", 0.8207], ["Na", "1c", "2/3", "1/3", 0.1735], ["Na", "1c", "2/3", "1/3", 0.6593], ["As", "1a", 0, 0, 0.6599], ["As", "1b", "1/3", "2/3", 0.1707]]}}, "values": {"formation_energy_eV_per_atom": -0.505, "energy_above_hull_meV_per_atom": 3, "cohesive_energy_eV_per_atom": 2.0, "band_gap_eV": 0.58, "gap_is_direct": true, "least_direct_gap_eV": 0.58, "density_g_per_cm3": 2.54, "volume_Å3_per_atom": 32.52, "magnetic_order": "none", "dimensions_of_bonding": 3, "is_polar": true, "nearest_neighbours_Å": {"Na–As": 3.07, "K–K": 3.47, "K–Na": 3.49, "Rb–K": 3.51}, "neighbours": {"Rb": "4 K (1 at 3.51 and 3 at 3.59 Å), 4 As (3 at 3.57 and 1 at 3.61 Å) and 3 Na at 3.59 Å [RbAs₄ tetrahedron, angles 96 to 121°]", "K1": "3 Na at 3.49 Å, 4 As (1 at 3.50 and 3 at 3.51 Å), 1 Rb at 3.51 Å and 3 K at 3.55 Å [KAs₄ tetrahedron, angles 99 to 119°]", "K2": "4 K (1 at 3.47 and 3 at 3.55 Å), 4 As (1 at 3.48 and 3 at 3.52 Å) and 3 Na at 3.51 Å [KAs₄ tetrahedron, angles 98 to 119°]", "K3": "1 K at 3.47 Å, 4 As (3 at 3.53 and 1 at 3.68 Å), 3 Na at 3.54 Å and 3 Rb at 3.59 Å [KAs₄ tetrahedron, angles 98 to 120°]", "Na1": "3 As at 3.07 Å, 3 K at 3.49 Å and 3 Rb at 3.59 Å", "Na2": "3 As at 3.07 Å and 6 K (3 at 3.51 and 3 at 3.54 Å)", "As1": "3 Na at 3.07 Å, 7 K (1 at 3.50, 3 at 3.52 and 3 at 3.53 Å) and 1 Rb at 3.61 Å", "As2": "3 Na at 3.07 Å, 5 K (1 at 3.48, 3 at 3.51 and 1 at 3.68 Å) and 3 Rb at 3.57 Å"}, "lowest_mixture_of_other_formulas": [{"formula": "K2NaAs", "space_group": "P6_3/mmc", "share_of_atoms": 0.75, "formation_energy_eV_per_atom": -0.517, "structure_is_from": "the Materials Project"}, {"formula": "Rb2NaAs", "space_group": "P6_3/mmc", "share_of_atoms": 0.25, "formation_energy_eV_per_atom": -0.477, "structure_is_by_analogy": true}], "energy_above_that_mixture_meV_per_atom": 3}, "notes_on_the_results": {"notes": ["With a gap as narrow as this crystal's, r²SCAN+rVV10 can put the wrong valley lowest, as it does in Ge.", "Through its 3 As, each Na shares corners with 6 Na (Na–As–Na 120°). That count leaves out Rb and K.", "No moments survive from a start with parallel spins.", "The band gap is direct, at Γ.", "At its size, the gap in r²SCAN+rVV10 is typically 20 to 40% too narrow, by our tests, and can be under half the real one."], "on_the_method": {"known_error": "On compounds with a large volume per atom in our tests, it missed measured formation enthalpies by 0.06 eV per atom and volumes by 1.7% on average. Its competing phases and elements may have used any of our builds. Put on one zero, their energies agreed within 0.13 meV per atom in nine of ten, but about one magnetic run in fifty ended in another state."}}, "run_times": {"relaxation_and_ground_state": ["The learned potential PET-MAD, first guess at the structure, which DFT may not use (8 atoms): 10 s on 4 vCPUs (Intel Xeon).", "r²SCAN+rVV10 single point, 2 runs (8 atoms): 13 s (196 k-points) and 17 s (75 k-points, spin-polarised) on 4 vCPUs (Intel Xeon).", "r²SCAN+rVV10 relaxation (8 atoms, 72 k-points, 5 steps): 28 s on 4 vCPUs (Intel Xeon).", "r²SCAN+rVV10 single point with band energies (8 atoms, 108 k-points, bands at 81 k-points): 8 s on 16 vCPUs (AMD EPYC).", "r²SCAN+rVV10 single point with band energies (8 atoms, 108 k-points, bands at 4 k-points): 9 s on 4 vCPUs (Intel Xeon).", "Together these used 7.3 vCPU-minutes."]}}